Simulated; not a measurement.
{"formula": "C10H6N4O4", "space_group": "P2_1/c", "property": "orbital make-up of the electronic states", "method": {"name": "r²SCAN+rVV10, with Löwdin's projections of the states", "program": "our DFT code", "known_error": "In our tests on 61 crystals, our DFT code and VASP agreed within 0.05 eV on a centre and 1 point on a share nine times in ten, but another choice of orbitals often changes a share by 10 to 60% of itself, and typically moves a centre by 0.1 eV, or by 0.3 for an early metal's d and 0.7 for a metal's p."}, "notes": ["Our DFT code projects the states on free atoms' orbitals, made orthogonal by Löwdin's method, and our own script averages over energy, so counts and shares are approximate.", "A shell's centre is the mean energy of the middle 80% of its filled states, over all its element's atoms, and its marks are the means around their 10% and 90% points. Its count includes its share of the bonds, so a formally empty shell has one too.", "What a shell has below the lowest energy that is counted, as in the 2s bands of N, O and F, is left out, so its count can be short.", "Energies are from the valence-band top, and states are counted down to −12 eV. A shell may have gaps between its marks, so its centre is a mean and needn't be a level. Weight in a distant band can pull a mark far out, and the centre too.", "The shares of the highest filled and the lowest empty state are means over any states that are degenerate with them. Those within 0.3 eV can differ, since a flatter band nearby can outweigh that state.", "The rest of the states lies in shells that aren't named, such as most elements' outer s, or in no orbital, as between the atoms.", "The remaining notes are on the crystal's structure and ground state.", "In a crystal of molecules, the gap in r²SCAN+rVV10 was typically 35 to 45% narrower than by G₀W₀ in our tests."], "values": {"filled_shells": {"C 2p": {"electrons_per_atom": 2.6, "centre_eV": -4.61, "lower_mark_eV": -9.1, "upper_mark_eV": -0.8}, "H 1s": {"electrons_per_atom": 0.7, "centre_eV": -5.54, "lower_mark_eV": -9.5, "upper_mark_eV": -2.9}, "O 2p": {"electrons_per_atom": 4.3, "centre_eV": -3.34, "lower_mark_eV": -8.2, "upper_mark_eV": -1.1}, "N 2p": {"electrons_per_atom": 2.7, "centre_eV": -4.71, "lower_mark_eV": -8.8, "upper_mark_eV": -0.3}}, "shares_within_0.3_eV_of_the_valence_band_top_percent": {"C 2p": 53, "N 2p": 34, "O 2p": 2, "H 1s": 2, "the rest": 8}, "shares_within_0.3_eV_of_the_conduction_band_bottom_percent": {"O 2p": 39, "N 2p": 33, "C 2p": 24, "the rest": 3}, "shares_of_the_highest_filled_state_percent": {"C 2p": 88, "N 2p": 7, "O 2p": 2, "the rest": 2}, "shares_of_the_lowest_empty_state_percent": {"O 2p": 37, "N 2p": 31, "C 2p": 29, "the rest": 3}}, "structure": {"cell": {"a": 5.77, "b": 5.424, "c": 15.588, "beta": 94.82}, "sites": [["C", "4e", 0.0153, 0.2192, 0.4301], ["C", "4e", 0.0718, 0.5685, 0.5335], ["C", "4e", 0.1279, 0.6029, 0.1327], ["C", "4e", 0.3494, 0.6884, 0.1574], ["C", "4e", 0.4175, 0.5978, 0.6172], ["H", "4e", 0.1882, 0.1529, 0.4495], ["H", "4e", 0.4623, 0.5961, 0.206], ["H", "4e", 0.4127, 0.4816, 0.3651], ["O", "4e", 0.1581, 0.6844, 0.848], ["O", "4e", 0.167, 0.216, 0.731], ["N", "4e", 0.0392, 0.1152, 0.675], ["N", "4e", 0.2826, 0.0227, 0.0576]], "relaxed_in": "r²SCAN+rVV10", "starting_structure": "a measured one from the Crystallography Open Database"}, "ground_state": {"method": "r²SCAN+rVV10", "program": "our DFT code", "energy_above_hull_meV_per_atom": 499, "magnetic_order": "none"}, "notes_on_the_results": {"notes": ["The remaining notes are on the crystal's structure and ground state.", "Its volume ends 8% smaller than in the measured structure from which it began. The calculation leaves out thermal and zero-point expansion."]}, "run_times": {"this_property": ["Our DFT code, r²SCAN+rVV10 single point with density of states (48 atoms, 75 k-points, 400-point k-mesh for the density of states): 2.3 min on 16 vCPUs (Intel Xeon)."]}}